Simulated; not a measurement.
{"formula": "K2AgVS4", "space_group": "Fddd", "property": "relaxed structure and ground state", "method": {"name": "SCAN", "program": "VASP 6.6.1", "in_general": "The crystal is relaxed with density functional theory in VASP, a plane-wave PAW code, using SCAN, a meta-GGA functional, with spin. DFT starts from a learned potential's guess (PET-MAD or PET-OMat) where that lies near the starting structure, and from the starting structure too where the guess goes far. A few collinear magnetic orders are tried wherever a moment survives, and the relaxation keeps the starting symmetry unless such an order lowers it. All this is at 0 K, for perfectly ordered crystals, without zero-point energy, spin–orbit coupling, a Hubbard U or long-range dispersion forces. VASP gives the energies, forces and stresses, and our own optimiser moves the atoms and the cell, with the stress corrected for the finite cutoff."}, "values": {"volume_Å3_per_atom": 25.84, "density_g_per_cm3": 2.93, "formation_energy_eV_per_atom": -1.12, "band_gap_eV": 1.56, "least_direct_gap_eV": 1.64, "magnetic_order": "none"}, "structure": {"origin_choice": 2, "cell": {"a": 5.759, "b": 12.947, "c": 22.181}, "sites": [["K", "16g", 0.125, 0.125, 0.4436], ["Ag", "8a", 0.125, 0.125, 0.125], ["V", "8b", 0.125, 0.125, 0.625], ["S", "32h", 0.0788, 0.2744, 0.9325]], "relaxed_in": "SCAN", "starting_structure": "a measured one from the Crystallography Open Database", "before_relaxation": {"space_group": "Fddd", "origin_choice": 2, "cell": {"a": 5.807, "b": 12.939, "c": 22.296}, "sites": [["K", "16g", 0.125, 0.125, 0.4442], ["Ag", "8a", 0.125, 0.125, 0.125], ["V", "8b", 0.125, 0.125, 0.625], ["S", "32h", 0.0781, 0.2739, 0.9324]]}}, "measured": ["Measured at an unlisted temperature: a = 5.807 Å, b = 12.939 Å and c = 22.296 Å (Bensch and Dürichen, Chemische Berichte, 1996; COD 1509426). The relaxed volume is 1.3% smaller. In the measured cell, the relaxed fractional coordinates put every atom within 0.02 Å of its measured place."], "notes_on_the_results": {"notes": ["Relaxed K₂AgVS₄: space group Fddd, 16 atoms in the primitive cell, 25.84 Å³ per atom, 2.93 g/cm³", "Neighbours: K has 8 S (4 at 3.26, 2 at 3.41 and 2 at 3.70 Å). Ag has 4 S at 2.50 Å and 2 V at 2.88 Å [AgS₄ tetrahedron, angles 94 to 119°]. V has 4 S at 2.17 Å and 2 Ag at 2.88 Å [VS₄ tetrahedron, angles 106 to 114°]. S has 1 V at 2.17 Å, 1 Ag at 2.50 Å (V–S–Ag 76°) and 4 K (2 at 3.26, 1 at 3.41 and 1 at 3.70 Å). The shortest K–Ag distance is 3.86 Å and K–V 3.86 Å.", "Formation energy: −1.120 eV per atom, from bcc K (space group Im-3m), fcc Ag (space group Fm-3m), bcc V (space group Im-3m, ferromagnetic in SCAN, unlike the real metal) and orthorhombic S₈ (space group Fddd).", "Magnetism: no moments survive from a start with parallel spins.", "Band gap (SCAN): 1.56 eV, indirect, from a point near k = (0.48, 0, 0) to Γ. The least direct gap is 1.64 eV, at a point near k = (0.48, 0, 0). Here k is in the reciprocal axes of the conventional cell."]}, "run_times": {"this_calculation": ["VASP, SCAN single point (16 atoms, 15 k-points, spin-polarised, light settings): 9.7 min on 4 vCPUs (AMD EPYC).", "VASP, SCAN single point (16 atoms, 81 k-points): 5.7 min on 16 vCPUs (AMD EPYC).", "The learned potential PET-OMat, finite-difference Hessian to precondition DFT's relaxation (16 atoms): 10 s on 4 vCPUs (AMD EPYC).", "VASP, SCAN relaxation (16 atoms, 15 k-points, 3 steps): 8.8 min on 16 vCPUs (Intel Xeon).", "VASP, SCAN single point with band energies (16 atoms, 20 k-points, bands at 102 k-points): 14 min on 16 vCPUs (Intel Xeon).", "Together these used 8.2 vCPU-hours."]}}